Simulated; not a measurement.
{"formula": "Y6Pd2Si", "space_group": "P-62m", "property": "magnetic ground state among collinear orders", "method": {"name": "r²SCAN", "program": "dft", "known_error": "On metals with no moment on V to Ni or in an f shell in our tests, it told rightly whether a magnet has a net moment or is an antiferromagnet in 4 of 7, gave moments to 7 of 18 that have no magnetic order, and made weak magnets' moments several times too large. Its competing phases and elements may have used any of our builds. Put on one zero, their energies agreed within 0.13 meV per atom in nine of ten, but about one magnetic run in fifty ended in another state."}, "notes": ["The moments are spins alone, and a site's is that within a sphere whose radius is about 0.4 of its atom's shortest bond.", "A label such as Y2 counts that element's sites, in the structure's order.", "r²SCAN can give a metal moments that are too large, or that the real one lacks, and can choose the wrong order."], "caution": "Some of these results are doubtful; see the notes after them.", "structure": {"cell": {"a": 7.776, "c": 4.393}, "sites": [["Y", "3f", 0.2626, 0, 0], ["Y", "3g", 0.6024, 0, 0.5], ["Pd", "2c", "1/3", "2/3", 0], ["Si", "1b", 0, 0, 0.5]], "relaxed_in": "r²SCAN", "starting_structure": "a calculated one from the Open Quantum Materials Database"}, "values": {"magnetic_order": "antiferromagnetic", "kind_of_order_is_decided_in_this_method": true, "net_moment_μB_per_formula_unit": 0.0, "site_moments_μB": {"Y2": [0.21, -0.21], "Si": [0.04, -0.04]}, "list_of_orders": [{"order": "the ground state's order (spins opposed in all of the Y2–Y2 pairs at 4.46 Å)", "energy_meV_per_magnetic_atom": -10.2}, {"order": "parallel spins", "energy_meV_per_magnetic_atom": 0}, {"order": "spins opposed in none of the Y2–Y2 pairs at 4.46 Å and 2/3 of the Y1–Y1 pairs at 5.01 Å", "energy_meV_per_magnetic_atom": 9.1}]}, "ground_state": {"method": "r²SCAN", "program": "dft", "energy_above_hull_meV_per_atom": 98}, "notes_on_the_results": {"notes": ["By their coarse meshes of k-points, the list's energies can be several meV off.", "Spins are parallel out to 4.13 Å, and opposed in all of the Y2–Y2 pairs at 4.39 Å and in none at 5.35 Å. The spins form alternating (001) layers, 4.4 Å apart.", "This is the lowest state found from 13 collinear starts. The list's distances and energies, per magnetic atom, are from rougher runs with fewer k-points, on the structure relaxed from parallel spins. With the two compared states relaxed and with the full k-points, this state lies 12.6 meV per magnetic atom below parallel spins. The list leaves out the state without moments, which lies at +24. The atoms that count as magnetic here are half of the Y."]}}